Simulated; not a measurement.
{"formula": "Na5AgAs2", "space_group": "P6_3/mmc", "property": "effective masses", "method": {"name": "r²SCAN+rVV10 without spin–orbit coupling or phonons, as the bare bands' conductivity masses, averaged over each edge's carriers at 300 K", "program": "The DFT code and BoltzTraP2 26.3.1", "known_error": "In our tests against HSE06 with spin–orbit coupling, r²SCAN's mean masses were 8% off for the electrons of 12 semiconductors and 13% off for the holes of nine, which were mostly too light."}, "notes": ["A carrier's mass is the harmonic mean over directions.", "The distance to the next band is the least at one k-point, among the states within 0.1 eV of the edge.", "Spin–orbit coupling splits a degenerate valence top, and can make the holes' density-of-states mass lighter."], "caution": "The crystal's structure or ground state is in some doubt; see the notes after the results.", "structure": {"cell": {"a": 5.061, "c": 17.833}, "sites": [["Na", "2c", "1/3", "2/3", 0.25], ["Na", "4e", 0, 0, 0.1353], ["Na", "4f", "1/3", "2/3", 0.0521], ["Ag", "2d", "1/3", "2/3", 0.75], ["As", "4f", "1/3", "2/3", 0.6121]], "relaxed_in": "r²SCAN+rVV10", "starting_structure": "a calculated one from the Alexandria database"}, "values": {"electron_mass_mₑ": 0.22, "electron_masses_by_direction_mₑ": {"in the ab plane": 0.26, "along c": 0.17}, "electron_density_of_states_mass_mₑ": 0.22, "effective_density_of_conduction_states_at_300_K_per_cm3": 2.6e+18, "conduction_bottom_at": "Γ", "distance_to_the_next_conduction_band_eV": 0.35, "hole_mass_mₑ": 1.6, "hole_masses_by_direction_mₑ": {"in the ab plane": 1.6, "along c": 1.6}, "hole_density_of_states_mass_mₑ": 2.8, "effective_density_of_valence_states_at_300_K_per_cm3": 1.2e+20, "valence_top_at": "Γ", "distance_to_the_next_valence_band_eV": 0.0}, "ground_state": {"method": "r²SCAN+rVV10", "program": "dft", "energy_above_hull_meV_per_atom": 34, "magnetic_order": "none"}, "notes_on_the_results": {"notes": ["Two bands meet at the valence top, to within 5 meV.", "The remaining notes are on the crystal's structure and ground state.", "At its size, the gap in r²SCAN+rVV10 is typically 20 to 40% too narrow, by our tests, and can be under half the real one."]}, "run_times": {"this_property": ["r²SCAN+rVV10 single point with band energies, 6 runs (16 atoms, 72 k-points): from 9 s (bands at 20 k-points) to 35 s (bands at 320 k-points) on 16 vCPUs, summing to 1.8 min.", "BoltzTraP2, band interpolation and Boltzmann transport (16 atoms, 6 bands, 268 irreducible k-points): 17 s on 4 vCPUs (AMD EPYC).", "Together these used 30 vCPU-minutes."]}}